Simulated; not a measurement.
{"formula": "TaFe2Pd", "space_group": "P4/mmm", "property": "orbital make-up of the electronic states", "method": {"name": "r²SCAN, with Löwdin's projections of the states", "program": "our DFT code", "known_error": "In our tests on 61 crystals, our DFT code and VASP agreed within 0.05 eV on a centre and 1 point on a share nine times in ten, but another choice of orbitals often changes a share by 10 to 60% of itself, and typically moves a centre by 0.1 eV, or by 0.3 for an early metal's d and 0.7 for a metal's p."}, "notes": ["Our DFT code projects the states on free atoms' orbitals, made orthogonal by Löwdin's method, and our own script averages over energy, so counts and shares are approximate.", "A shell's centre is the mean energy of the middle 80% of its filled states, over all its element's atoms, and its marks are the means around their 10% and 90% points. Its count includes its share of the bonds, so a formally empty shell has one too.", "Energies are from the Fermi level, and states are counted down to −12 eV, or −17 for Ta 5d. A shell may have gaps between its marks, so its centre is a mean and needn't be a level. Weight in a distant band can pull a mark far out, and the centre too.", "Densities of states are of both spins, and are converged to about 5%, except beside narrow peaks and in dips. Those at the Fermi level are averaged over about 0.1 eV, so beside a steep edge they take in its tail.", "The rest of the states lies in shells that aren't named, such as most elements' outer s, or in no orbital, as between the atoms. Most metals' empty p shells aren't projected on, so their neighbours' counts and shares take in part of that weight.", "These states are calculated without spin–orbit coupling, which would split Ta 5d.", "The remaining notes are on the crystal's structure and ground state.", "r²SCAN puts the magnetic metals Cr, Fe and Co too low in energy beside many of their compounds, so one that has been made can seem unstable, most of all where that element is among its competing phases.", "The magnetic orders were compared without spin–orbit coupling, which is strong on Ta, and can change which is lowest.", "r²SCAN can give a metal moments that are too large, or that the real one lacks, and can choose the wrong order."], "values": {"filled_shells": {"Ta 5d": {"electrons_per_atom": 4.0, "centre_eV": -3.23, "lower_mark_eV": -5.7, "upper_mark_eV": -1.0}, "Fe 3d": {"electrons_per_atom": 6.8, "centre_eV": -2.46, "lower_mark_eV": -4.6, "upper_mark_eV": -0.8}, "Pd 4d": {"electrons_per_atom": 9.2, "centre_eV": -4.41, "lower_mark_eV": -5.8, "upper_mark_eV": -2.0}}, "states_at_the_fermi_level_per_eV_per_atom": 0.46, "mean_states_per_eV_per_atom_in_ranges_from_the_fermi_level": {"−1.5 to 0 eV": 0.85, "−0.3 to 0 eV": 0.51, "0 to 0.3 eV": 0.46, "0 to 1.5 eV": 0.99}, "shares_at_the_fermi_level_percent": {"Fe 3d": 72, "Ta 5d": 13, "Pd 4d": 8, "the rest": 7}, "states_at_the_fermi_level_per_eV_per_atom_of_its_element": {"Ta 5d": 0.24, "Fe 3d": 0.65, "Pd 4d": 0.14}}, "structure": {"cell": {"a": 3.834, "c": 3.716}, "sites": [["Ta", "1a", 0, 0, 0], ["Fe", "2e", 0, 0.5, 0.5], ["Pd", "1c", 0.5, 0.5, 0]], "relaxed_in": "r²SCAN", "starting_structure": "a calculated one from the Alexandria database"}, "ground_state": {"method": "r²SCAN", "program": "our DFT code", "energy_above_hull_meV_per_atom": 176, "magnetic_order": "ferrimagnetic"}, "notes_on_the_results": {"notes": ["Within 1.5 eV of the Fermi level the density of states, per eV and atom and averaged over about 0.1 eV, is highest (1.48) at +0.80 eV. Within 1.5 eV of the Fermi level it is lowest (0.44) at +0.10 eV."]}, "run_times": {"this_property": ["Our DFT code, r²SCAN single point with density of states (4 atoms, 810 k-points, 5,202-point k-mesh for the density of states, spin-polarised): 60 s on 4 vCPUs (Intel Xeon)."]}}